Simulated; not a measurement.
{"formula": "GdScO3", "space_group": "Pnma", "property": "the gap and the moments in a hybrid functional", "method": {"name": "a hybrid functional, starting from the crystal as relaxed in r²SCAN", "program": "dft", "settings": {"hybrid": "r2SCANh"}, "run_in": "r²SCANh", "as_run": ["The DFT code calculated the crystal as relaxed in r²SCAN, with no atom moved and in its magnetic order, in r²SCANh, which has 10% exact exchange at every range, with the rest of exchange and correlation from r²SCAN."], "in_general": "Bands and any moments are made self-consistent in the hybrid from the ground state's magnetic order, with atoms held and without spin–orbit coupling. The less a crystal screens, the more exact exchange it needs. In our tests against 125 nonmagnetic solids' measured gaps, HSE06 was mostly nearer where PBE0 gave under 5 eV, which averaged 0.5 too wide. PBE0 was nearer above. Beyond 6.5 eV both fell short. The DFT code gives the levels and the moments, and our own scripts find the band edges among them."}, "notes": ["The DFT code calculated the crystal as relaxed in r²SCAN, with no atom moved and in its magnetic order, in r²SCANh, which has 10% exact exchange at every range, with the rest of exchange and correlation from r²SCAN."], "values": {"band_gap_by_r²SCANh_in_eV": 5.83}, "structure": {"cell": {"a": 5.75, "b": 7.944, "c": 5.479}, "sites": [["Gd", "4c", 0.0609, 0.25, 0.4819], ["Sc", "4a", 0, 0, 0], ["O", "4c", 0.4498, 0.25, 0.6221], ["O", "8d", 0.1953, 0.5638, 0.6929]], "relaxed_in": "r²SCAN", "starting_structure": "a measured one from the Crystallography Open Database"}, "notes_on_the_results": {"notes": ["Band gap (r²SCANh): 5.83 eV, direct, at Γ. r²SCAN's own gap is 4.62 eV, and direct.", "Moments in r²SCANh: Gd 6.87 (6.85 before) μB, with a net moment of 0.00 μB per formula unit."]}, "run_times": {"this_calculation": ["r²SCANh single point with band energies (20 atoms, 24 k-points, bands at 5 k-points, spin-polarised): 61 s on 16 vCPUs (AMD EPYC)."]}}